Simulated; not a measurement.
{"formula": "AgInSe2", "space_group": "I-42d", "property": "the electronic permittivity and Born charges in a chosen functional, on the same structure", "method": {"name": "the electrons' response, starting from the crystal as relaxed in r²SCAN+rVV10", "program": "our DFT code", "settings": {"functional": "r2scan"}, "as_run": ["Our DFT code calculated the response to a field by perturbation theory in r²SCAN, on the structure from r²SCAN+rVV10."], "in_general": "Perturbation theory in the chosen functional, with no U, gives the electrons' response to a uniform field, with local fields and exchange and correlation. The structure and magnetic order stay the ground state's, so a difference between functionals is the electrons' alone. Against about 20 crystals' measurements, the mean permittivity in PBEsol was typically 10% high, in r²SCAN 4% high and in HSE06 2% off, more at narrow gaps. Our DFT code, or in a repeat VASP, gives the permittivity and the Born charges, and our own scripts impose the crystal's symmetry and the charges' sum rule, and take square roots for the indices."}, "notes": ["Our DFT code calculated the response to a field by perturbation theory in r²SCAN, on the structure from r²SCAN+rVV10."], "caution": "Some of these results are doubtful; see the notes after them.", "structure": {"cell": {"a": 6.124, "c": 11.774}, "sites": [["Ag", "4a", 0, 0, 0], ["In", "4b", 0, 0, 0.5], ["Se", "8d", 0.2556, 0.25, 0.125]], "relaxed_in": "r²SCAN+rVV10", "starting_structure": "a measured one from the Crystallography Open Database"}, "values": {"electronic_permittivity_in_r²SCAN": null, "refractive_index_in_r²SCAN": null, "birefringence_in_r²SCAN": null}, "notes_on_the_results": {"notes": ["This tool's values are printed only as calculated, and are too unsure to count as results. The response to a field didn't converge with the k-points. Our DFT code puts the error of ε∞ at 2.3.", "Electronic permittivity ε∞, with the ions held: 8.36 in the plane of a and b and 8.66 along c, with a mean of 8.46. Well below the gap and above the vibrations, the mean gives a refractive index of 2.909, and the birefringence is 0.051, with the higher index for a field along c.", "Born charges in e, as means over directions: Ag +1.26, In +2.85, Se −2.06 (principal values −2.89, −1.82 and −1.46)."]}, "run_times": {"this_calculation": ["Our DFT code, r²SCAN single point (8 atoms, 200 k-points): 20 s on 4 vCPUs (Intel Xeon).", "Our DFT code, r²SCAN DFPT permittivity and Born charges with their ground state (8 atoms, 200 k-points, 800-point k-mesh for the field's response in a reduced basis): 5.4 min on 16 vCPUs (Intel Xeon).", "Our DFT code, r²SCAN DFPT permittivity and Born charges with their ground state (8 atoms, 800 k-points, 1,920-point k-mesh for the field's response in a reduced basis): 10 min on 32 vCPUs (Intel Xeon).", "Together these used 6.9 vCPU-hours."]}}